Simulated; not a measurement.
{"formula": "Pd3P2S8", "space_group": "P-3m1", "property": "relaxed structure and ground state", "method": {"name": "optB86b-vdW", "program": "VASP 6.6.1", "in_general": "The crystal is relaxed with density functional theory in VASP, a plane-wave PAW code, using optB86b-vdW, a nonlocal van der Waals functional, with spin. DFT starts from a learned potential's guess (PET-MAD or PET-OMat) where that lies near the starting structure, and from the starting structure too where the guess goes far. A few collinear magnetic orders are tried wherever a moment survives, and the relaxation keeps the starting symmetry unless such an order lowers it. All this is at 0 K, for perfectly ordered crystals, without zero-point energy, spin–orbit coupling or a Hubbard U. VASP gives the energies, forces and stresses, and our own optimiser moves the atoms and the cell, with the stress corrected for the finite cutoff."}, "values": {"volume_Å3_per_atom": 22.86, "density_g_per_cm3": 3.56, "formation_energy_eV_per_atom": -0.318, "band_gap_eV": 1.43, "least_direct_gap_eV": 1.58, "magnetic_order": "none"}, "structure": {"cell": {"a": 6.857, "c": 7.3}, "sites": [["Pd", "3e", 0.5, 0, 0], ["P", "2d", "1/3", "2/3", 0.3354], ["S", "2d", "1/3", "2/3", 0.5991], ["S", "6i", 0.178, 0.822, 0.1873]], "relaxed_in": "optB86b-vdW", "starting_structure": "a measured one from the Crystallography Open Database", "before_relaxation": {"space_group": "P-3m1", "cell": {"a": 6.836, "c": 7.239}, "sites": [["Pd", "3e", 0.5, 0, 0], ["P", "2d", "1/3", "2/3", 0.3], ["S", "2d", "1/3", "2/3", 0.58], ["S", "6i", 0.174, 0.826, 0.177]]}}, "measured": ["Measured at an unlisted temperature: a = 6.836 Å and c = 7.239 Å (Bither et al., Journal of Solid State Chemistry 3, 300, 1971; COD 1527147). The relaxed volume is 1.5% larger. In the measured cell, the relaxed fractional coordinates put every atom within 0.26 Å of its measured place."], "notes_on_the_results": {"notes": ["Relaxed Pd₃P₂S₈: space group P-3m1, 13 atoms in the primitive cell, 22.86 Å³ per atom, 3.56 g/cm³", "Neighbours: Pd has 4 S at 2.35 Å [PdS₄ square, angles 85 to 95°]. P has 4 S (1 at 1.93 and 3 at 2.14 Å). S1 has 1 P at 1.93 Å. S2 has 1 P at 2.14 Å and 2 Pd at 2.35 Å. The shortest Pd–Pd distance is 3.43 Å.", "The strongest bonds, judged by their lengths, form layers, and the shortest contact between those is Pd–S at 3.53 Å.", "DFT ends in this structure both from the starting structure and from a learned potential's guess.", "Formation energy: −0.318 eV per atom, from fcc Pd (space group Fm-3m, ferromagnetic in optB86b-vdW, unlike the real metal), black P (space group Cmce; measured enthalpies start from red P or else from white P, which lies higher) and orthorhombic S₈ (space group Fddd).", "Magnetism: no moments survive from a start with parallel spins.", "Band gap (optB86b-vdW): 1.43 eV, indirect, from A to K. The least direct gap is 1.58 eV, at K."]}, "run_times": {"this_calculation": ["VASP, optB86b-vdW single point, 2 runs (13 atoms, 18 k-points, spin-polarised, light settings): 64 s each on 16 vCPUs (Intel Xeon).", "The learned potential PET-OMat, finite-difference Hessian to precondition DFT's relaxation, 3 runs (13 atoms): 8 to 10 s each on 4 vCPUs (AMD EPYC), summing to 26 s.", "VASP, optB86b-vdW relaxation, 3 runs (13 atoms): from 3.3 min (100 k-points, 3 steps) to 4.1 min (18 k-points, 7 steps) on 16 vCPUs, summing to 12 min.", "VASP, optB86b-vdW single point with band energies (13 atoms, 48 k-points, bands at 59 k-points): 2.3 min on 16 vCPUs (AMD EPYC).", "Together these used 4.3 vCPU-hours."]}}